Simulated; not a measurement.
{"formula": "RbFeSe2", "space_group": "C2/c", "property": "Bader charges", "method": {"name": "r²SCAN+rVV10, with Bader's analysis of the density", "program": "our DFT code", "known_error": "In our tests on over 100 crystals, our DFT code's and VASP's mean charges of an element differed by 0.01 e in the median, and by about 0.3 e at most, in perchlorates, where our DFT code's match a calculation with all the electrons."}, "notes": ["A Bader charge is not an oxidation state: in a salt it's usually smaller, and in an alloy it also counts how the atoms share the space.", "Our own script averages the atoms' charges, and gives any maximum of the density on a bond between two like atoms of a non-metal or metalloid to those atoms.", "The remaining notes are on the crystal's structure and ground state.", "Without a U, the gap in r²SCAN+rVV10 of a compound with moments on an open d shell can be several times too narrow.", "r²SCAN+rVV10 can choose the wrong magnetic order, or give one to a crystal that really has none."], "structure": {"cell": {"a": 7.384, "b": 11.986, "c": 5.688, "beta": 112.84}, "sites": [["Rb", "4e", 0, 0.141, 0.25], ["Fe", "4e", 0, 0.5025, 0.25], ["Se", "8f", 0.1962, 0.3893, 0.1027]], "relaxed_in": "r²SCAN+rVV10", "starting_structure": "a calculated one from the Materials Project"}, "values": {"mean_charges_e": {"Rb": 0.82, "Fe": 0.95, "Se": -0.89}, "mean_basin_volumes_Å3": {"Rb": 28.5, "Fe": 12.8, "Se": 37.4}}, "ground_state": {"method": "r²SCAN+rVV10", "program": "our DFT code", "energy_above_hull_meV_per_atom": 0, "magnetic_order": "antiferromagnetic"}, "run_times": {"this_property": ["Our DFT code, r²SCAN+rVV10 single point with Bader charges (8 atoms, 200 k-points, spin-polarised): 42 s on 16 vCPUs (AMD EPYC)."]}}